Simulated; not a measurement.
{"formula": "CaIr2O6", "space_group": "P-31m", "property": "Raman spectrum", "method": {"name": "harmonic modes at Γ, from force constants by displacements in r²SCAN", "program": "The DFT code, with our own scripts for the modes and their symmetries", "known_error": "In our tests on 11 magnets with a gap, ten of them with a U, half of 62 measured Raman lines were met within 1.2%, and nine in ten within 3.8%."}, "notes": ["Only a few kinds of bond are examined in naming a mode's motion, so it may also stretch others.", "The magnetic order has less symmetry than the atoms, and the modes are averaged over its domains, so any splitting that it causes is left out.", "Scattering by magnons is left out.", "The values leave out spin–orbit coupling.", "The remaining notes are on the crystal's structure and ground state.", "The ground state's two gaps alone don't show whether spin–orbit coupling has inverted the bands.", "With spin–orbit coupling a gap in r²SCAN is usually too narrow, unless the bands are inverted, so it needn't be nearer the real one than the gap without.", "The magnetic orders were compared without spin–orbit coupling, which is strong on Ir, and can change which is lowest.", "r²SCAN can choose the wrong magnetic order, or give one to a crystal that really has none."], "caution": "The crystal's structure or ground state is in some doubt; see the notes after the results.", "values": {"lines_allowed_by_symmetry": 6, "strongest_line_cm-1": null, "strongest_line_percent_of_area": null, "strongest_line_efficiency_1e-9_per_cm_per_sr": null, "total_efficiency_1e-9_per_cm_per_sr": null, "lines": [{"frequency_cm-1": 243, "symmetry": "Eg", "kinetic_energy_and_motion": "Ir 77%, O 23%"}, {"frequency_cm-1": 289, "symmetry": "Eg", "kinetic_energy_and_motion": "O 83%, Ir 17%"}, {"frequency_cm-1": 363, "symmetry": "A1g", "kinetic_energy_and_motion": "O 100%"}, {"frequency_cm-1": 492, "symmetry": "Eg", "kinetic_energy_and_motion": "O 100%; stretches Ir–O"}, {"frequency_cm-1": 591, "symmetry": "Eg", "kinetic_energy_and_motion": "O 95%; stretches Ir–O"}, {"frequency_cm-1": 672, "symmetry": "A1g", "kinetic_energy_and_motion": "O 100%; stretches Ir–O"}], "optical_modes_by_where_symmetry_allows_them": {"Raman": "2A1g + 4Eg", "infrared": "3A2u + 4Eu", "neither Raman nor infrared": "A1u + 2A2g"}}, "structure": {"cell": {"a": 5.214, "c": 4.92}, "sites": [["Ca", "1a", 0, 0, 0], ["Ir", "2d", "1/3", "2/3", 0.5], ["O", "6k", 0.3651, 0, 0.2882]], "relaxed_in": "r²SCAN", "starting_structure": "a calculated one, made by putting other elements into a structure from the Materials Project or the Crystallography Open Database and relaxing it with the learned potential PET-OMat"}, "ground_state": {"method": "r²SCAN", "program": "dft", "energy_above_hull_meV_per_atom": 15, "magnetic_order": "antiferromagnetic", "kind_of_order_is_decided_in_this_method": false}, "notes_on_the_results": {"notes": ["The lines' areas aren't calculated. The DFT code gives a magnet's only in a GGA, and in PBEsol without a U this one has no gap, or almost none.", "A separate calculation of its harmonic spectrum, by frozen waves, found no imaginary mode at its own wavevectors.", "The remaining notes are on the crystal's structure and ground state.", "Another structure of this formula, one built by analogy with a form of CaTa₂O₆, in space group Pnma, lies 11 meV per atom below the crystal.", "The magnetic order is undecided, since the states that were compared may fill their orbitals differently.", "In its magnetic order, a distortion strains the crystal by up to 1.4% and shifts atoms by up to 0.02 Å, which is averaged out in the structure that is given.", "Without a U, the gap in r²SCAN of a compound with moments on an open d shell can be several times too narrow.", "By the formula's charges, its Ir has four 5d electrons, and in an octahedron spin–orbit coupling usually leaves such an ion with no moment (J = 0). So the real crystal may well have no moments on Ir, and no order of them. In our tests K₂OsBr₆ and Ba₂YIrO₆ kept their moments even with the coupling, though both are really non-magnetic (Warzanowski et al., doi:10.1103/PhysRevB.108.125120, 2023; and Hammerath et al., arXiv:1707.06027, 2017)."]}, "run_times": {"this_property": ["r²SCAN finite-difference Γ-point phonons with their ground state (18 atoms, 160 k-points, spin-polarised): 9.7 min on 16 vCPUs (Intel Xeon).", "PBEsol single point (18 atoms, 45 k-points, spin-polarised): 10 s on 4 vCPUs (AMD EPYC).", "Together these used 2.6 vCPU-hours."]}}